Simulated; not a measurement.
{"film": "amorphous In–Ga–Zn oxide (In:Ga:Zn = 1:1:4)", "defect": "one H in an oxygen vacancy", "method": "Plane-wave PAW DFT in VASP 6.6.1, with the potentials In_d, Ga_d_GW, Zn, O and H, at 450 eV, in a periodic amorphous cell of about 72 metal atoms, made self-consistent at the one k-point (¼, ¼, ¼). Each run begins with a rough one in PBEsol, which in a charged cell gives a BRMIX warning, as it starts from neutral atoms. Every run is a single point at a structure that r²SCAN relaxed in our DFT code, in a cell that a learned potential had quenched. A defect's structure is a minimum from a search about one site. It needn't be the lowest there, nor its charge the stable one. The cell has one defect for about 100 O, and a uniform background cancels any charge. Its O are matched to the perfect film's by the least movement, which also names any vacant site, and a distance from the defect is from the nearest of that site and its H. r²SCAN and LAK are meta-GGAs, and HSE06 is a screened hybrid. A shift is a core electron's binding energy, as XPS sees it, less its element's mean in the perfect cell. An initial-state shift has no hole, and is that of the depth of r²SCAN's 1s level, for the metals too. A shift with the hole comes from the cost in total energy of taking an electron from one atom's O 1s, In 3d, Ga 2p or Zn 2p shell and out of the cell, while the valence electrons relax, without spin, and the atoms and the other core electrons are held. That cost less the 1s level's depth is set against its mean over eight O, or two atoms of that metal, drawn at random from the perfect cell, and the difference is added to the initial-state shift. A defect's cell is aligned with the perfect one on the levels of the half of the atoms that lie furthest from the defect. The atoms described are any hydroxyl's O, the nearest metal to any H on metal and, where electrons are trapped, the nearby metal or pair of metals whose spheres gain most s electrons in r²SCAN. Beside an H, those must also match the metals that hold the electrons in our DFT code. If that leaves no O or no metal, the most changed one is added, which is that within 4 Å whose 1s level the defect moves most, up or down. In, Ga and Zn count as bonded to O within 2.65, 2.35 and 2.5 Å, and to H within 2.45, 2.2 and 2.25, and H to O within 1.3.", "film's_making": "The film is modelled by 6 cubic, periodic and stoichiometric cells of 156 atoms, with no surface and no hydrogen of their own. A learned potential cooled each from a melt, at 10 K/ps from 1,900 to 700 K, at no pressure. 2 more of this film's cells were dropped for beginning to crystallise. r²SCAN relaxed the cells to zero pressure, though a cube keeps a shear stress of about 1 GPa, and aged them: it put a vacancy (neutral, and +2) or a proton at each O, or a hydride beside each metal atom, relaxed, undid that and relaxed again, and kept any form that was over 0.04 eV lower with no O–O or metal–metal bond. A wider search can still find lower ones. A sputtered or ALD film isn't made so, and its structure may differ.", "known_errors": "An initial-state shift can have the wrong sign beside a defect: in our first 450 or so defects, r²SCAN's hole added 0.4 to 1.0 eV at a hydroxyl, and took 0.3 to 1.0 eV from a metal with trapped electrons, 0.2 ± 0.1 from a hydride's metal and 0.1 ± 0.2 from an O beside a vacancy. Beside a charged defect that was alone, with no free carriers, the shifts would be roughly 0.2 eV higher for each positive charge and lower for each negative one, which can be 100% of them, and that isn't added. The few drawn atoms leave the zero of the shifts with a hole unsure by about 0.04 eV, or 8% of a shift of 0.5 eV. In five defects' cells, a cutoff of 600 eV or four k-points moved r²SCAN's shifts by at most 0.01 eV, or 2% of their mean size. Between gases, such shifts were within about 5% of those of PySCF with all electrons, though each metal had only two or three gases. No larger cell was tried, and no second code has repeated a film.", "lab_check": "Against hydroxyls' measured O 1s shifts in eight crystalline hydroxides and oxyhydroxides, r²SCAN's were 14% (0.16 eV) off on average, mostly too small, which passes our bar of 25%. LAK's and HSE06's were 12% off. In amorphous InGaZnO₄, ZnGa₂O₄ and ZnAl₂O₄, seven separations of O 1s from a metal's line, less the same in that metal's own oxide, were 92% (0.23 eV) off in r²SCAN, which misses that bar, though the sources themselves scatter by 0.1 to 0.3 eV. The shifts of metal–metal bonds in GaSe and InSe had the right sign and were 33% too small, but are too few for a test. No shift at a vacancy or a hydride was checked.", "series": "XPS shifts: single H atoms in oxygen vacancies in amorphous In–Ga–Zn oxide (In:Ga:Zn = 1:1:4)", "cell": {"name": "cell 5, site 97", "atoms_with_no_defect": "In12 Ga12 Zn48 O84", "side_Å": 12.55, "film's_density_g/cm³": 5.7}, "charge": "−1", "hydrogen_is": "H on metal", "metals_about_the_vacant_site_in_the_perfect_film": "GaZn2", "atoms_within_4_Å_of_the_defect_or_described_below,_by_their_numbers_in_this_cell,_xyz_in_Å": "the vacant site: 0.20 1.39 -0.99; H 155: 0.00 0.00 0.00; Zn 71: 1.58 0.14 0.30; Ga 17: 0.80 2.58 -1.91; Zn 54: -1.17 -1.10 0.50; Zn 41: -1.16 1.05 -2.02; O 118: -2.15 0.22 1.64; O 139: -2.59 -0.03 -1.06; O 130: 0.58 4.18 -0.83; O 84: 2.22 2.11 0.85; O 152: 2.71 2.38 -1.94; O 83: 2.51 -0.78 -1.18; O 103: -0.90 -2.78 -0.38; O 148: -0.52 -0.57 -3.08; O 127: 2.12 -0.39 2.08; Zn 48: -1.29 4.00 -0.13; Zn 49: 1.50 -0.85 -2.90; O 80: -0.66 -1.95 2.54; Zn 56: 1.24 3.82 1.01; O 74: 0.47 3.54 -3.55; Zn 52: -1.60 2.14 2.09; O 113: -2.67 2.74 0.32; O 144: -2.45 2.25 -3.17; Ga 22: 3.67 2.30 -0.37; In 8: -0.95 -2.60 -2.43; O 136: -0.50 3.74 1.80; Ga 23: -1.68 -0.60 3.27; Zn 37: 1.29 -2.00 2.94; In 10: 2.31 -3.00 -0.89; In 2: -3.82 1.00 0.37; O 137: 2.38 -2.97 1.21", "about_this_form": ["Its H is bonded as at charge +1, and metals nearby trap the two further electrons. Except in Ga-rich films with no In, such forms nearly always lie over their site's form at +1 in HSE06, even with the Fermi level at the conduction edge."], "atoms": [{"line": "O 1s of atom 152", "is": "the most changed O within 4 Å", "neighbours_(and_how_many_O_each_metal_has)": "Ga at 1.84 Å (4 O), Ga at 1.92 Å (3 O), Zn at 1.98 Å (5 O)", "from_the_defect_Å": 2.86, "in_the_perfect_film": "Ga at 1.84 Å (4 O), Ga at 1.85 Å (4 O), Zn at 1.96 Å (4 O)", "moved_from_there_Å": 0.2, "initial-state_shift_in_r²SCAN_eV": 0.0, "of_which_the_change_from_the_perfect_film_eV": -0.28, "shift_with_the_hole_eV": {"r²SCAN": -0.04, "LAK": -0.04, "HSE06": -0.05}}, {"line": "Zn 2p of atom 71", "is": "the nearest metal to an H on metal", "neighbours": "O at 1.94, 1.98 and 2.14 Å; H at 1.62 Å; nearest metal Zn at 2.93 Å", "from_the_defect_Å": 1.62, "in_the_perfect_film": "O at 1.92, 1.96, 2.02 and 2.17 Å; nearest metal Zn at 2.99 Å", "moved_from_there_Å": 0.34, "initial-state_shift_in_r²SCAN_eV": 0.5, "of_which_the_change_from_the_perfect_film_eV": 0.38, "shift_with_the_hole_eV": {"r²SCAN": 0.19, "LAK": 0.15, "HSE06": 0.17}}, {"line": "Ga 2p of atom 17", "is": "a metal with a share of the trapped electrons", "neighbours": "O at 1.92, 1.93 and 1.94 Å; nearest metal Zn at 2.49 Å", "from_the_defect_Å": 1.62, "in_the_perfect_film": "O at 1.83, 1.84, 1.84 and 1.87 Å; nearest metal Zn at 3.07 Å", "moved_from_there_Å": 0.35, "s_electrons_gained_in_r²SCAN": 0.13, "initial-state_shift_in_r²SCAN_eV": 0.1, "of_which_the_change_from_the_perfect_film_eV": -0.06, "shift_with_the_hole_eV": {"r²SCAN": -0.41, "LAK": -0.4, "HSE06": -0.45}}, {"line": "Zn 2p of atom 41", "is": "a metal with a share of the trapped electrons", "neighbours": "O at 2.03, 2.03 and 2.10 Å; nearest metal Ga at 2.49 Å", "from_the_defect_Å": 1.74, "in_the_perfect_film": "O at 1.94, 2.00, 2.00 and 2.02 Å; nearest metal Zn at 3.11 Å", "moved_from_there_Å": 0.3, "s_electrons_gained_in_r²SCAN": 0.07, "initial-state_shift_in_r²SCAN_eV": 0.5, "of_which_the_change_from_the_perfect_film_eV": 0.58, "shift_with_the_hole_eV": {"r²SCAN": -0.01, "LAK": -0.04, "HSE06": -0.05}}], "other_atoms_within_4_Å": {"columns": "the atom (and its neighbours), its distance from the defect in Å, its initial-state shift in r²SCAN, and the change in that from the perfect film, in eV", "rows": ["Zn 54 (4 O and 1 H, was 5 O) 1.69 0.43 0.29", "O 118 (InGaZn2) 2.72 -0.02 0.07", "O 139 (InGaZn2) 2.80 0.12 -0.18", "O 130 (InGaZn2) 2.82 0.21 -0.19", "O 84 (GaZn3) 2.83 0.40 0.27", "O 83 (In2Zn2) 2.88 0.06 0.01", "O 103 (InZn2) 2.94 -0.08 -0.01", "O 148 (InZn3) 2.95 0.28 -0.01", "O 127 (Zn4) 3.00 -0.28 0.10", "Zn 48 (4 O) 3.13 0.20 0.01", "Zn 49 (4 O) 3.22 0.24 0.03", "O 80 (GaZn3) 3.27 0.29 0.21", "Zn 56 (4 O) 3.32 0.01 0.04", "O 74 (Ga2Zn) 3.35 0.14 -0.20", "Zn 52 (5 O) 3.40 0.12 0.00", "O 113 (InZn3) 3.43 -0.60 0.01", "O 144 (Zn4) 3.53 -0.07 -0.15", "Ga 22 (4 O) 3.65 0.31 0.14", "In 8 (5 O) 3.68 0.10 0.01", "O 136 (Zn4) 3.71 0.17 -0.04", "Ga 23 (4 O) 3.72 0.30 0.16", "Zn 37 (5 O) 3.78 0.07 0.12", "In 10 (5 O) 3.89 -0.16 0.05", "In 2 (5 O) 3.97 -0.05 0.02", "O 137 (In2Zn2) 4.00 -0.23 -0.02"]}, "initial-state_shifts_in_r²SCAN_of_the_cell's_83_O": {"mean_change_from_the_perfect_film_of_the_15_within_4_Å_eV": -0.03, "greatest_eV": {"here": 0.89, "at_the_same_sites_in_the_perfect_film": 0.85}, "number_over_+0.8_eV": {"here": 1, "at_the_same_sites_in_the_perfect_film": 1}}, "rough_addition_to_the_shifts_beside_the_defect_if_it_were_alone,_with_no_background_or_free_carriers,_as_a_point_charge_in_the_film's_calculated_static_permittivity_eV": -0.22, "mean_seconds_for_one_hole_on_16_vCPUs,_with_the_last_two_starting_from_r²SCAN's_orbitals": {"the start in PBEsol": 200, "r²SCAN": 300, "LAK": 332, "HSE06": 2298}, "run_times": ["r²SCAN ground state, with core levels and field gradients, in VASP, 2 runs (156 atoms): 451 to 602 s each on 16 vCPUs (AMD EPYC, Intel Xeon).", "single points with a core hole in r²SCAN, then LAK, then HSE06, in VASP, 4 runs (156 atoms): 2,400 to 3,535 s each on 16 vCPUs (AMD EPYC, Intel Xeon).", "LAK ground state, with core levels and field gradients, in VASP (156 atoms): 641 s on 16 vCPUs (AMD EPYC).", "HSE06 ground state, with core levels and field gradients, in VASP (156 atoms): 2,832 s on 16 vCPUs (AMD EPYC)."]}